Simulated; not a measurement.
{"formula": "TiTaSi", "space_group": "Fddd", "property": "electric field gradients and quadrupole couplings", "method": {"name": "r²SCAN", "program": "dft", "known_error": "In our tests on 74 crystals, 83 quadrupole couplings of various elements lay typically 10% from the measured ones, and within 25% four times in five, though small ones can be far off."}, "notes": ["The gradients are for atoms at rest. Vzz is the tensor's principal value of largest size. A coupling is the size of eQVzz/h, for the isotope's tabulated quadrupole moment Q (Stone, IAEA, INDC(NDS)-0833, 2021).", "Spin–orbit coupling is left out, which can move the gradients at and beside Ta. In our tests it moved some heavy elements' by next to nothing, and Bi's in Bi₂Se₃ by over half."], "caution": "Some of these results are doubtful; see the notes after them.", "values": {"sites": {"Ti": {"Vzz_1e21_V_per_m2": 1.85, "asymmetry": 0.18, "Vzz_axis": "at 61° to its shortest bond (to Si)", "isotope": "49Ti", "quadrupole_coupling_size_MHz": 11.1, "highest_NQR_line_MHz": 2.36}, "Ta": {"Vzz_1e21_V_per_m2": 4.62, "asymmetry": 0.88, "isotope": "181Ta", "quadrupole_coupling_size_MHz": 354, "highest_NQR_line_MHz": 69.5}, "Si": {"Vzz_1e21_V_per_m2": 4.06, "asymmetry": 0.31}}}, "structure": {"origin_choice": 2, "cell": {"a": 4.998, "b": 8.63, "c": 17.552}, "sites": [["Ti", "16f", 0.125, 0.2961, 0.125], ["Ta", "16g", 0.125, 0.125, 0.5465], ["Si", "16g", 0.125, 0.125, 0.0008]], "relaxed_in": "r²SCAN", "starting_structure": "a calculated one from the Alexandria database"}, "ground_state": {"method": "r²SCAN", "program": "dft", "energy_above_hull_meV_per_atom": 0, "magnetic_order": "none"}, "notes_on_the_results": {"notes": ["At Ta and Si, a coarser mesh of k-points may change the gradient by up to a quarter, or by 0.04 × 10²¹ V/m² where it is small.", "Where the asymmetry is near 1, Vzz's sign and axis say little."]}, "run_times": {"this_property": ["r²SCAN single point with electric field gradients (12 atoms, 1,008 k-points): 16 s on 16 vCPUs (AMD EPYC).", "r²SCAN single point with electric field gradients (12 atoms, 448 k-points): 22 s on 4 vCPUs (AMD EPYC).", "Together these used 5.7 vCPU-minutes."]}}